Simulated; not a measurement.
{"formula": "Pd12PtSb3", "space_group": "P4/mmm", "property": "Mössbauer parameters", "of": {"nucleus": "121Sb"}, "method": {"name": "r²SCAN", "program": "dft", "known_error": "In our tests its isomer shifts missed 16 measured ones by 0.5 mm/s on average, and its quadrupole couplings missed 83 measured ones of various elements, three of them Sb's, by 10% in the median."}, "notes": ["The parameters are for atoms at rest. Velocities are for the γ ray of 37.13 keV. The coupling is eQVzz, for the ground level's tabulated quadrupole moment Q of −543 mb (Stone, IAEA, INDC(NDS)-0833, 2021). A site's number counts its element's sites in the structure's order.", "The isomer shift is against InSb, from the density at the nucleus by a straight line that is fitted to the measured shifts of 16 sites. In our tests that line put InSb itself at +0.47 mm/s, and not at zero. How well it ranks similar crystals hasn't been tested.", "Spin–orbit coupling is left out, which can move the gradients at and beside Pt and Sb. In our tests it moved some heavy elements' by next to nothing, and Bi's in Bi₂Se₃ by over half."], "values": {"sites": {"Sb1": {"isomer_shift_mm_per_s": 0.5, "quadrupole_coupling_mm_per_s": null}, "Sb2": {"isomer_shift_mm_per_s": 0.83, "quadrupole_coupling_mm_per_s": 1.63, "Vzz_1e21_V_per_m2": -3.72, "asymmetry": 0, "Vzz_axis": "along c"}}, "mean_isomer_shift_mm_per_s": 0.72}, "structure": {"cell": {"a": 3.99, "c": 16.019}, "sites": [["Pd", "1a", 0, 0, 0], ["Pd", "1b", 0, 0, 0.5], ["Pd", "2g", 0, 0, 0.2527], ["Pd", "4i", 0, 0.5, 0.1227], ["Pd", "4i", 0, 0.5, 0.3754], ["Pt", "1c", 0.5, 0.5, 0], ["Sb", "1d", 0.5, 0.5, 0.5], ["Sb", "2h", 0.5, 0.5, 0.2373]], "relaxed_in": "r²SCAN", "starting_structure": "a calculated one from the Alexandria database"}, "ground_state": {"method": "r²SCAN", "program": "dft", "energy_above_hull_meV_per_atom": 34, "magnetic_order": "none"}, "notes_on_the_results": {"notes": ["At Sb1 the calculation gives a quadrupole coupling eQVzz of +0.03 mm/s, from Vzz = −0.078 along c and η = 0 (a coarser mesh of k-points changes it by 0.05 mm/s), with Vzz in 10²¹ V/m². The mesh changes the quadrupole coupling by more than its size, so it isn't given as a value.", "By Löwdin's projections, Sb1's valence shell holds 1.62 s and 3.05 p electrons, of which the p orbital along the axis of Vzz holds 1.02 electrons, and the two across it 1.02 each on average; Sb2's valence shell holds 1.60 s and 3.12 p electrons, of which the p orbital along the axis of Vzz holds 1.07 electrons, and the two across it 1.03 each on average. These counts move charge from anions to cations, so they compare only between sites with like neighbours, and to about 0.03 electron. In our tests an imbalance of under 0.2 electron followed the gradient poorly. In a few test crystals an s electron was worth about −19 mm/s of shift, and a p electron +1."]}, "run_times": {"this_property": ["r²SCAN single point with electric field gradients (16 atoms, 726 k-points): 38 s on 16 vCPUs (Intel Xeon).", "r²SCAN single point with electric field gradients (16 atoms, 324 k-points): 69 s on 4 vCPUs (Intel Xeon).", "r²SCAN single point (16 atoms, 864 k-points): 40 s on 16 vCPUs (Intel Xeon).", "Together these used 25 vCPU-minutes."]}}